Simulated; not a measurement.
{"formula": "BaCa3(CO3)4", "space_group": "R32", "property": "infrared spectrum", "method": {"name": "r²SCAN, from the harmonic vibrations at Γ and the Born charges", "program": "dft", "known_error": "In our tests of r²SCAN on 200 measured infrared and Raman lines of 41 crystals, half of the frequencies were within 1.6% and nine in ten within 7%, soft ones worst, but no intensity was compared with a measurement."}, "notes": ["By symmetry, the optical modes are 7A1, seen in Raman spectra alone; 12A2, seen in infrared spectra alone; and 19E, seen in both Raman and infrared spectra.", "Only a few kinds of bond are examined in naming a mode's motion, so it may also stretch others.", "The lines are at their harmonic, transverse frequencies, and a negative one is imaginary. Stability away from Γ wasn't calculated. Intensities are areas, averaged over directions and for a mole of the formula as it's written. A relative one has the largest as 100, and is null where symmetry forbids the line. Brackets give the direction of the field that is absorbed. Only the main shares of the kinetic energy are given.", "The remaining notes are on the crystal's structure and ground state.", "The gap in r²SCAN is typically 20 to 30% too narrow, by our tests."], "caution": "Some of these results are doubtful; see the notes after them.", "structure": {"cell": {"a": 10.248, "c": 8.893}, "sites": [["Ba", "3a", 0, 0, 0], ["Ca", "9d", 0.5388, 0, 0], ["C", "3b", 0, 0, 0.5], ["C", "9e", 0.4599, 0, 0.5], ["O", "9e", 0.5864, 0, 0.5], ["O", "9e", 0.8742, 0, 0.5], ["O", "18f", 0.003, 0.2089, 0.8165]], "relaxed_in": "r²SCAN", "starting_structure": "a calculated one from the Alexandria database"}, "values": {"infrared_active_lines": 31, "strongest_line_cm-1": null, "as_calculated_for_the_unstable_structure": {"strongest_line_cm-1": 1407, "its_intensity_km_per_mol": 7974, "total_intensity_km_per_mol": 15444, "highest_polar_longitudinal_frequency_cm-1": 1577, "lines": [{"frequency_cm-1": -44, "symmetry": "A2 (∥ c)", "relative_intensity": 0, "raman_active": false, "kinetic_energy": "O 54%, Ba 32%"}, {"frequency_cm-1": 25, "symmetry": "E (⊥ c)", "relative_intensity": 0, "raman_active": true, "kinetic_energy": "O 52%, Ba 34%"}, {"frequency_cm-1": 88, "symmetry": "E (⊥ c)", "relative_intensity": 0, "raman_active": true, "kinetic_energy": "O 58%, Ca 25%", "motion": "shifts CO₃ groups"}, {"frequency_cm-1": 97, "symmetry": "E (⊥ c)", "relative_intensity": 0, "raman_active": true, "kinetic_energy": "O 63%, Ca 15%", "motion": "shifts CO₃ groups"}, {"frequency_cm-1": 100, "symmetry": "A1", "relative_intensity": null, "raman_active": true, "kinetic_energy": "O 56%, Ca 30%", "motion": "shifts CO₃ groups"}, {"frequency_cm-1": 100, "symmetry": "A2 (∥ c)", "relative_intensity": 0, "raman_active": false, "kinetic_energy": "O 58%, Ca 30%"}, {"frequency_cm-1": 120, "symmetry": "A2 (∥ c)", "relative_intensity": 0, "raman_active": false, "kinetic_energy": "O 76%", "motion": "turns CO₃ groups"}, {"frequency_cm-1": 133, "symmetry": "A2 (∥ c)", "relative_intensity": 0, "raman_active": false, "kinetic_energy": "O 88%"}, {"frequency_cm-1": 157, "symmetry": "E (⊥ c)", "relative_intensity": 4, "raman_active": true, "kinetic_energy": "O 76%, Ca 17%"}, {"frequency_cm-1": 165, "symmetry": "A2 (∥ c)", "relative_intensity": 0, "raman_active": false, "kinetic_energy": "O 51%, Ca 29%"}, {"frequency_cm-1": 173, "symmetry": "E (⊥ c)", "relative_intensity": 0, "raman_active": true, "kinetic_energy": "O 59%, Ca 24%"}, {"frequency_cm-1": 191, "symmetry": "E (⊥ c)", "relative_intensity": 4, "raman_active": true, "kinetic_energy": "O 60%, Ca 27%", "motion": "shifts CO₃ groups"}, {"frequency_cm-1": 215, "symmetry": "E (⊥ c)", "relative_intensity": 1, "raman_active": true, "kinetic_energy": "O 65%, Ca 32%"}, {"frequency_cm-1": 220, "symmetry": "A1", "relative_intensity": null, "raman_active": true, "kinetic_energy": "O 56%, Ca 43%"}, {"frequency_cm-1": 225, "symmetry": "A2 (∥ c)", "relative_intensity": 0, "raman_active": false, "kinetic_energy": "O 78%"}, {"frequency_cm-1": 253, "symmetry": "E (⊥ c)", "relative_intensity": 0, "raman_active": true, "kinetic_energy": "O 82%", "motion": "turns CO₃ groups"}, {"frequency_cm-1": 265, "symmetry": "A2 (∥ c)", "relative_intensity": 2, "raman_active": false, "kinetic_energy": "O 53%, Ca 39%"}, {"frequency_cm-1": 283, "symmetry": "E (⊥ c)", "relative_intensity": 7, "raman_active": true, "kinetic_energy": "O 69%, Ca 27%"}, {"frequency_cm-1": 297, "symmetry": "E (⊥ c)", "relative_intensity": 7, "raman_active": true, "kinetic_energy": "O 49%, Ca 44%"}, {"frequency_cm-1": 301, "symmetry": "A2 (∥ c)", "relative_intensity": 7, "raman_active": false, "kinetic_energy": "Ca 50%, O 43%"}, {"frequency_cm-1": 319, "symmetry": "E (⊥ c)", "relative_intensity": 5, "raman_active": true, "kinetic_energy": "O 53%, Ca 42%"}, {"frequency_cm-1": 333, "symmetry": "A1", "relative_intensity": null, "raman_active": true, "kinetic_energy": "O 69%, Ca 26%"}, {"frequency_cm-1": 688, "symmetry": "E (⊥ c)", "relative_intensity": 0, "raman_active": true, "kinetic_energy": "O 92%", "motion": "bends CO₃ groups"}, {"frequency_cm-1": 697, "symmetry": "E (⊥ c)", "relative_intensity": 0, "raman_active": true, "kinetic_energy": "O 92%", "motion": "bends CO₃ groups"}, {"frequency_cm-1": 699, "symmetry": "A1", "relative_intensity": null, "raman_active": true, "kinetic_energy": "O 92%", "motion": "bends CO₃ groups"}, {"frequency_cm-1": 704, "symmetry": "A2 (∥ c)", "relative_intensity": 0, "raman_active": false, "kinetic_energy": "O 91%", "motion": "bends CO₃ groups"}, {"frequency_cm-1": 712, "symmetry": "E (⊥ c)", "relative_intensity": 0, "raman_active": true, "kinetic_energy": "O 90%", "motion": "bends CO₃ groups"}, {"frequency_cm-1": 855, "symmetry": "A2 (∥ c)", "relative_intensity": 3, "raman_active": false, "kinetic_energy": "C 79%, O 21%", "motion": "bends CO₃ groups"}, {"frequency_cm-1": 862, "symmetry": "E (⊥ c)", "relative_intensity": 0, "raman_active": true, "kinetic_energy": "C 78%, O 22%", "motion": "bends CO₃ groups"}, {"frequency_cm-1": 865, "symmetry": "A2 (∥ c)", "relative_intensity": 0, "raman_active": false, "kinetic_energy": "C 78%, O 22%", "motion": "bends CO₃ groups"}, {"frequency_cm-1": 1093, "symmetry": "A1", "relative_intensity": null, "raman_active": true, "kinetic_energy": "O 100%", "motion": "stretches C–O symmetrically"}, {"frequency_cm-1": 1104, "symmetry": "E (⊥ c)", "relative_intensity": 0, "raman_active": true, "kinetic_energy": "O 99%", "motion": "stretches C–O symmetrically"}, {"frequency_cm-1": 1106, "symmetry": "A1", "relative_intensity": null, "raman_active": true, "kinetic_energy": "O 100%", "motion": "stretches C–O symmetrically"}, {"frequency_cm-1": 1407, "symmetry": "E (⊥ c)", "relative_intensity": 100, "raman_active": true, "kinetic_energy": "C 73%, O 27%", "motion": "stretches C–O antisymmetrically"}, {"frequency_cm-1": 1429, "symmetry": "E (⊥ c)", "relative_intensity": 4, "raman_active": true, "kinetic_energy": "C 73%, O 27%", "motion": "stretches C–O antisymmetrically"}, {"frequency_cm-1": 1432, "symmetry": "A1", "relative_intensity": null, "raman_active": true, "kinetic_energy": "C 73%, O 27%", "motion": "stretches C–O antisymmetrically"}, {"frequency_cm-1": 1475, "symmetry": "A2 (∥ c)", "relative_intensity": 0, "raman_active": false, "kinetic_energy": "C 73%, O 27%", "motion": "stretches C–O antisymmetrically"}, {"frequency_cm-1": 1483, "symmetry": "E (⊥ c)", "relative_intensity": 45, "raman_active": true, "kinetic_energy": "C 73%, O 27%", "motion": "stretches C–O antisymmetrically"}]}}, "ground_state": {"method": "r²SCAN", "program": "dft", "energy_above_hull_meV_per_atom": 21, "magnetic_order": "none"}, "notes_on_the_results": {"notes": ["No line or strength counts as a value, since the structure is unstable.", "The Born charges, as means over directions and each element's atoms, are 2.62 for Ba, 2.51 for Ca, 2.27 for C and −1.60 for O. A line's dipole needn't follow from the mean Born charges, since their principal values run from 0.29 to 3.38 for C and from −2.72 to −0.77 for O.", "An imaginary frequency means that in r²SCAN the crystal would distort along that vibration. Moving the atoms along the vibration at 44i cm⁻¹ would lower the space group to R3."]}, "run_times": {"this_property": ["r²SCAN DFPT Γ-point phonons, permittivity and Born charges with their ground state (20 atoms, 54 k-points, further k-points of its own for the field's response): 68 s on 16 vCPUs (Intel Xeon)."]}}